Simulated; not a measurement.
{"formula": "SrZn2As2", "space_group": "I4/mmm", "property": "band gap under pressure", "method": {"name": "r²SCAN, from cells of slightly less and more volume with the shape and atoms relaxed, at 0 K", "program": "dft", "known_error": "In our tests of r²SCAN on nine mostly stiff crystals without moments, the gap's dE/d ln V was on average 1.0 eV from the measured one and its dE/dP 7 meV per GPa, though a soft crystal's error per GPa can be many times that."}, "caution": "Some of these results are doubtful; see the notes after them.", "values": {"gap_slope_with_pressure_meV_per_GPa": -37.2, "gap_slope_with_log_volume_eV": 2.11, "least_direct_gap_slope_with_log_volume_eV": 0.16, "hydrostatic_bulk_modulus_GPa": 56.5}, "structure": {"cell": {"a": 4.029, "c": 13.391}, "sites": [["Sr", "2a", 0, 0, 0], ["Zn", "4d", 0, 0.5, 0.25], ["As", "4e", 0, 0, 0.3671]], "relaxed_in": "r²SCAN", "starting_structure": "a calculated one from the Open Quantum Materials Database"}, "ground_state": {"method": "r²SCAN", "program": "dft", "energy_above_hull_meV_per_atom": 78, "band_gap_eV": 0.42, "magnetic_order": "none"}, "notes_on_the_results": {"notes": ["With 2% less and more volume (steps of 0.02 in ln V), and the shape and atoms relaxed, the pressure changes by +1.18 and −1.08 GPa, which is a bulk modulus of 56.5 GPa. Each 1% of volume changes a by 0.31% and c by 0.37%.", "The r²SCAN gap changes by −45 meV when squeezed and by +40 meV when stretched, so dE/d ln V is 2.11 eV and dE/dP is −37.2 meV per GPa.", "The least direct gap changes by −5 meV when squeezed and by +2 meV when stretched, so its dE/d ln V is 0.16 eV and its dE/dP is −2.9 meV per GPa. The two sides differ, so that slope is rough.", "A slope of under 1 eV in the volume is within the method's error, so even its sign is unsure.", "The remaining notes are on the crystal's structure and ground state.", "The crystal lies 78 meV per atom above another structure of this formula, one from the Materials Project in space group P-3m1.", "In r²SCAN, a gap as narrow as this crystal's is often half the real one, or less."]}, "run_times": {"this_property": ["r²SCAN relaxation in a fixed cell, 5 runs (5 atoms, 400 k-points): from 15 s (1 step) to 23 s (3 steps) on 4 vCPUs (Intel Xeon), summing to 92 s.", "r²SCAN single point with band energies, 3 runs (5 atoms, 243 k-points, bands at 39 k-points): 13 s each on 4 vCPUs (Intel Xeon), summing to 39 s.", "Together these used 8.7 vCPU-minutes."]}}